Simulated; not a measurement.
{"formula": "Ge", "space_group": "Fd-3m", "property": "a dopant's or impurity's charge states, levels and formation energy", "of": {"defect": "K on Ge's site"}, "series": ["Guests on Ge's site in Ge (Fd-3m)", "K on Ge's site in different crystals"], "results": {"r²SCAN": {"method": {"name": "r²SCAN supercell at one k-point, searched from several starting structures in PBEsol, corrected for its size, and set against HSE06's band edges, with the energies of the states that are stable or nearly so from a larger supercell of 128 atoms at four k-points", "program": "VASP 6.6.1 for the supercells and the alignment of the band edges, and our DFT code for the host's permittivities, gap in HSE06 and competing phases, with our own scripts for the search, the relaxations and the size correction", "known_error": "As it's run here, against 16 measured levels of s and p elements on a site (12 in Si or Ge), this method was 0.09 eV off on average, or 7% of the gap (34% at worst), where guessing mid-gap is 31% off. That passed our mark. It gave no value for 2 more. For impurities of all sorts it missed our pass mark in Ge, since it lacked over a fifth of the levels and it often mistook the change from one guest to another: 29 levels were 24% of the gap off on average, and mostly too high. The tests of the method as it's run here weren't blind: the calculation, and our rules for which values count, were refined after results on those cases had been seen, though nothing was fitted to them. Formation energies were checked only for 8 interstitial 3d metals in Si, and were 0.43 eV (16%) from measured ones on average, and mostly too low.", "formation_energies": "They are VASP's, all lowered by 0.03 eV, which is our DFT code's difference from it on single points at a charge of −1, each with its own elements. That is because VASP's PAW files here are lighter."}, "values": {"host_band_gap_in_HSE06_eV": 0.76, "stable_charges": [0, -1, -2, -3], "further_charges_may_be_stable": true, "transition_levels": [{"charges": "0/-1", "rests_on": "a hydrogen-like model with r²SCAN's band mass", "above_valence_band_eV": 0.01, "below_conduction_band_eV": 0.75, "kind": "shallow acceptor"}, {"charges": "-1/-2", "above_valence_band_eV": 0.54, "below_conduction_band_eV": 0.22}, {"charges": "-2/-3", "above_valence_band_eV": 0.74, "below_conduction_band_eV": 0.01}], "formation_energy_with_fermi_level_at_valence_band_top_eV": {"0": 4.45, "-1": 4.46, "-2": 5.0, "-3": 5.75}, "formation_energy_with_fermi_level_in_mid_gap_eV": 4.08, "growth_for_these_energies": {"favours_the_defect": "most", "chemical_potentials_from_elements_at_0_K_eV": {"K": -0.58, "Ge": 0.0}, "in_equilibrium_with": ["solid KGe from the Materials Project"]}, "unpaired_electrons": {"-1": 0, "-2": 1, "-3": 0}, "capture_of_a_carrier": {"check_of_the_relaxation_energy": {"method": "r²SCAN in VASP, on its own structures, corrected for each cell's size", "in_the_first_supercell_at_one_k_point_eV": 0.18, "in_128_atoms_with_four_k_points_eV": 0.08, "note": "If the defect's level is nearly degenerate, those four can hide a real Jahn–Teller distortion, and that cell's value may itself be too low."}, "doubt": "In r²SCAN a larger supercell with four k-points makes the relaxation energy 56% lower. If the defect's level is nearly degenerate, those four can hide a real Jahn–Teller distortion, and that cell's value may itself be too low. Neither cell's value is known to be right. This capture's own is the first cell's, so it and the distance, Huang–Rhys factor, barrier and emission that go with it can't be trusted. The zero-phonon line doesn't depend on it.", "charge_before": -2, "captures": "hole", "zero_phonon_line_eV": 0.54, "relaxation_energy_eV": 0.18, "mean_phonon_energy_meV": 16, "huang_rhys_factor": null, "classical_barrier_to_nonradiative_capture_eV": null, "emission_peak_if_radiative_eV": null, "emission_width_at_300_K_eV": null}}, "bader_charges": {"method": "Bader's partition of r²SCAN's density in our DFT code, on VASP's structures and spins, in units of e. They are usually much smaller than formal charges.", "by_the_cell's_charge": {"−1": {"guest": 0.68, "atom_that_it_replaces": 0.0, "nearest_neighbours": [{"element": "Ge", "count": 7, "mean_charge": -0.09, "in_the_perfect_crystal": 0.0}]}, "−2": {"guest": 0.68, "atom_that_it_replaces": 0.0, "nearest_neighbours": [{"element": "Ge", "count": 6, "mean_charge": -0.11, "in_the_perfect_crystal": 0.0}]}, "−3": {"guest": 0.67, "atom_that_it_replaces": 0.0, "nearest_neighbours": [{"element": "Ge", "count": 7, "mean_charge": -0.14, "in_the_perfect_crystal": 0.0}]}}}, "second_code": {"method": "Our DFT code repeated the stable states in r²SCAN as single points on VASP's structures and spins, with its own PAW files and its own energies of the elements. It then searched each for a lower electronic state, with the spin free and the atoms held. The structures, the band edges, any change in a larger supercell and any hydrogen-like estimate are taken from the first calculation, so those aren't checked.", "levels_above_valence_band": {"(−1/−2)": {"VASP_eV": 0.54, "dft_eV": 0.53, "difference_as_percent_of_the_gap": -1.7}, "(−2/−3)": {"VASP_eV": 0.74, "dft_eV": 0.74, "difference_as_percent_of_the_gap": -1.1}}, "formation_energy_from_the_elements_in_mid_gap": {"VASP_eV": 3.54, "dft_eV": 3.5, "difference_as_percent": -1.0}, "search_by_charge": {"−1": "It found no state more than 0.05 eV lower.", "−2": "It found no state more than 0.05 eV lower.", "−3": "It found no state more than 0.05 eV lower."}}, "g0w0": {"method": "Our DFT code ran G₀W₀ from r²SCAN, without spin–orbit coupling, on the host's own cell, with a k-mesh of 4×4×4, and on the defect's closed shells, with the supercell's 54 sites and one k-point. A closed shell's quasiparticle gives the level with the atoms held, and our own code corrects that for the cell's size, taking its charge as a point. VASP's energy of the relaxation that follows is added where an electron leaves, and subtracted where one arrives. A level that takes several electrons at once is the mean of its steps. These levels weren't converged in the cell's size or checked against measurements, and a d or f level can depend strongly on the functional from which G₀W₀ starts.", "host's_gap_eV": 0.74, "levels": {"(−1/−2)": {"r²SCAN's_level_as_percent_of_HSE06's_gap": 71, "G₀W₀'s_level_above_its_valence_band_eV": 0.65, "as_percent_of_its_gap": 87, "steps": [{"from_charge": -1, "to_charge": -2, "G₀W₀'s_level_with_the_atoms_held_eV": 1.18, "r²SCAN's_relaxation_energy_eV": 0.16, "change_in_a_larger_supercell_eV": -0.37}]}, "(−2/−3)": {"r²SCAN's_level_as_percent_of_HSE06's_gap": 98, "G₀W₀'s_level_above_its_valence_band_eV": 0.82, "as_percent_of_its_gap": 110, "steps": [{"from_charge": -3, "to_charge": -2, "G₀W₀'s_level_with_the_atoms_held_eV": 0.69, "r²SCAN's_relaxation_energy_eV": 0.31, "change_in_a_larger_supercell_eV": -0.18}]}}}}, "HSE06": {"method": {"name": "HSE06 supercell at one k-point, with the atoms relaxed from where r²SCAN left them after a search in PBEsol, and corrected for its size, with r²SCAN's changes of energy in a larger supercell of 128 atoms at four k-points", "program": "Our DFT code, after the semilocal runs in VASP 6.6.1, with our own scripts for the search, the relaxations and the size correction", "known_error": "As it's run here, against 18 measured levels of s and p elements on a site (13 in Si or Ge), this method was 0.08 eV off on average, or 9% of the gap (36% at worst), and mostly too high, where guessing mid-gap is 32% off. That passed our mark. For impurities of all sorts it missed our pass mark in Ge, since it lacked over a fifth of the levels and it often mistook the change from one guest to another: 30 levels were 24% of the gap off on average, and mostly too high. The tests of the method as it's run here weren't blind: the calculation, and our rules for which values count, were refined after results on those cases had been seen, though nothing was fitted to them."}, "values": {"host_band_gap_eV": 0.76, "stable_charges": [0, -1, -2, -3], "further_charges_may_be_stable": true, "transition_levels": [{"charges": "0/-1", "rests_on": "a hydrogen-like model with r²SCAN's band mass", "above_valence_band_eV": 0.01, "below_conduction_band_eV": 0.75, "kind": "shallow acceptor"}, {"charges": "-1/-2", "above_valence_band_eV": 0.54, "below_conduction_band_eV": 0.22}, {"charges": "-2/-3", "above_valence_band_eV": 0.68, "below_conduction_band_eV": 0.08}], "capture_of_a_carrier": {"check_of_the_relaxation_energy": {"method": "r²SCAN in VASP, on its own structures, corrected for each cell's size", "in_the_first_supercell_at_one_k_point_eV": 0.18, "in_128_atoms_with_four_k_points_eV": 0.08, "note": "If the defect's level is nearly degenerate, those four can hide a real Jahn–Teller distortion, and that cell's value may itself be too low."}, "doubt": "In r²SCAN a larger supercell with four k-points makes the relaxation energy 56% lower. If the defect's level is nearly degenerate, those four can hide a real Jahn–Teller distortion, and that cell's value may itself be too low. Neither cell's value is known to be right. This capture's own is the first cell's, so it and the distance, Huang–Rhys factor, barrier and emission that go with it can't be trusted. The zero-phonon line doesn't depend on it.", "charge_before": -2, "captures": "hole", "zero_phonon_line_eV": 0.54, "relaxation_energy_eV": 0.19, "mean_phonon_energy_meV": 17, "huang_rhys_factor": null, "classical_barrier_to_nonradiative_capture_eV": null, "emission_peak_if_radiative_eV": null, "emission_width_at_300_K_eV": null}}}, "DD-RSH-CAM": {"method": {"name": "DD-RSH-CAM supercell at one k-point, with the atoms relaxed from where r²SCAN left them after a search in PBEsol, and corrected for its size, with r²SCAN's changes of energy in a larger supercell of 128 atoms at four k-points", "program": "Our DFT code, after the semilocal runs in VASP 6.6.1, with our own scripts for the search, the relaxations and the size correction", "known_error": "As it's run here, against 16 measured levels of s and p elements on a site (13 in Si or Ge), this method was 0.10 eV off on average, or 10% of the gap (42% at worst), and mostly too high, where guessing mid-gap is 31% off. That passed our mark. It gave no value for 2 more. For impurities of all sorts it missed our pass mark in Ge, since it lacked over a fifth of the levels and it often mistook the change from one guest to another: 30 levels were 23% of the gap off on average, and mostly too high. The tests of the method as it's run here weren't blind: the calculation, and our rules for which values count, were refined after results on those cases had been seen, though nothing was fitted to them."}, "values": {"host_band_gap_eV": 0.71, "stable_charges": [0, -1, -2, -3], "further_charges_may_be_stable": true, "transition_levels": [{"charges": "0/-1", "rests_on": "a hydrogen-like model with r²SCAN's band mass", "above_valence_band_eV": 0.01, "below_conduction_band_eV": 0.7, "kind": "shallow acceptor"}, {"charges": "-1/-2", "above_valence_band_eV": 0.49, "below_conduction_band_eV": 0.22}, {"charges": "-2/-3", "above_valence_band_eV": 0.64, "below_conduction_band_eV": 0.07}], "capture_of_a_carrier": {"check_of_the_relaxation_energy": {"method": "r²SCAN in VASP, on its own structures, corrected for each cell's size", "in_the_first_supercell_at_one_k_point_eV": 0.18, "in_128_atoms_with_four_k_points_eV": 0.08, "note": "If the defect's level is nearly degenerate, those four can hide a real Jahn–Teller distortion, and that cell's value may itself be too low."}, "doubt": "In r²SCAN a larger supercell with four k-points makes the relaxation energy 56% lower. If the defect's level is nearly degenerate, those four can hide a real Jahn–Teller distortion, and that cell's value may itself be too low. Neither cell's value is known to be right. This capture's own is the first cell's, so it and the distance, Huang–Rhys factor, barrier and emission that go with it can't be trusted. The zero-phonon line doesn't depend on it.", "charge_before": -2, "captures": "hole", "zero_phonon_line_eV": 0.49, "relaxation_energy_eV": 0.18, "mean_phonon_energy_meV": 17, "huang_rhys_factor": null, "classical_barrier_to_nonradiative_capture_eV": null, "emission_peak_if_radiative_eV": null, "emission_width_at_300_K_eV": null}}}}, "agreement": "The functionals r²SCAN, HSE06 and DD-RSH-CAM agree that this defect can turn negative (an acceptor level), and that it is stable at a charge of 0, −1, −2 and −3. A level counts here however deep it is, and needn't dope the crystal. Further charges may be stable in each. Of the levels that can be compared, (−2/−3) differs most: r²SCAN, HSE06 and DD-RSH-CAM put it 97%, 89% and 90% of the way up their gaps, and differ by 8% of the gap. These results aren't independent: the hybrids start from r²SCAN's structures and spins, or from each other's, and try no other charge, and r²SCAN takes HSE06's band edges.", "formation_energy_from_the_elements_in_mid_gap": {"about": "The guest comes from its element at 0 K, and any atom that it replaces returns to its own, so no compound limits their chemical potentials. The Fermi level is in the middle of HSE06's gap, and each method has its own lowest charge there. The elements have r²SCAN's structures and magnetic orders in each method, but for weak moments and moves worth under 0.05 eV, and any change that r²SCAN found in a larger supercell is added in each. Unless it's noted otherwise, the r²SCAN and rev-vdW-DF2 values are VASP's, shifted by our DFT code's difference from it on single points in r²SCAN. The HSE06 value comes from the same code and supercells as its levels, with no dispersion forces. The rev-vdW-DF2 value comes from single points in VASP on r²SCAN's structures and spins, at each charge within 0.5 eV of the lowest in r²SCAN. HSE06's and rev-vdW-DF2's formation energies haven't been checked against measurements.", "r²SCAN": {"program": "VASP, shifted towards our DFT code", "charge": -1, "energy_eV": 3.5}, "HSE06": {"program": "our DFT code", "charge": -1, "energy_eV": 3.94, "by_charge_with_fermi_level_at_valence_band_top_eV": {"−1": 4.32, "−2": 4.86, "−3": 5.54}}, "rev-vdW-DF2": {"program": "VASP, shifted towards our DFT code", "charge": -1, "energy_eV": 2.62}, "agreement": {"on_the_sign": "they agree", "spread_eV": 1.32, "spread_as_percent_of_the_mean_size": 39}}, "explaining_quantities": {"about": "These are for the first supercell, and the charges that came out stable, except those whose energy is only an estimate. Each functional relaxes from the last one's structure, and stops once it's predicted to gain under 8 meV more (16 in r²SCAN, after its first step), so distances may be a few hundredths of an Å off its own minimum, or still the last one's. One k-point can split bonds that should be equal, by as much as 6% for a soft centre in a narrow gap, and so a splitting of that size doesn't show a real distortion. A guest's move off its site may be false too. Orbitals are Kohn–Sham ones at the supercell's one k-point, which misses the band edges, and count from that functional's own valence-band top with no correction for the cell's charge, so they aren't transition levels. The nearest atoms needn't all be bonded.", "host_band_edges_on_r²SCAN's_structure_with_the_mean_potentials_aligned": {"r²SCAN": {"valence_band_top_eV": 0.0, "conduction_band_bottom_eV": 0.39}, "HSE06": {"valence_band_top_eV": -0.14, "conduction_band_bottom_eV": 0.62}}, "host_static_permittivity_in_r²SCAN_principal_values": [17.6, 17.6, 17.6], "r²SCAN": {"moments_and_shares": "within VASP's atomic spheres", "nearest_atoms_of_the_replaced_atom_Å": {"Ge": [2.45, 2.45, 2.46, 2.46]}, "by_charge": {"-1": {"nearest_atoms_Å": {"Ge": [2.79, 2.84, 3.07, 3.09, 3.17, 3.19, 3.38, 3.41, 3.41, 3.43]}, "guest_off_its_site_Å": 1.47, "largest_move_of_a_host_atom_Å": 1.29, "the_cell's_moment_μB": 0, "highest_filled_orbital": {"eV": -0.27, "percent_on_the_guest": 3}, "lowest_empty_orbital": {"eV": 0.67, "percent_on_the_guest": 3}}, "-2": {"nearest_atoms_Å": {"Ge": [2.78, 2.85, 3.04, 3.06, 3.11, 3.15]}, "guest_off_its_site_Å": 1.45, "largest_move_of_a_host_atom_Å": 1.49, "the_cell's_moment_μB": 1, "moment_on_the_guest_μB": 0.02, "highest_filled_orbital": {"eV": 0.35, "percent_on_the_guest": 3}, "lowest_empty_orbital": {"eV": 0.62, "percent_on_the_guest": 3}}, "-3": {"nearest_atoms_Å": {"Ge": [2.85, 2.85, 2.88, 2.99, 3.01, 3.27, 3.28]}, "guest_off_its_site_Å": 1.39, "largest_move_of_a_host_atom_Å": 1.67, "the_cell's_moment_μB": 0, "highest_filled_orbital": {"eV": 0.11, "percent_on_the_guest": 3}, "lowest_empty_orbital": {"eV": 1.04, "percent_on_the_guest": 0}}}}, "HSE06": {"moments_and_shares": "Hirshfeld's and Voronoi's, in our DFT code", "nearest_atoms_of_the_replaced_atom_Å": {"Ge": [2.45, 2.45, 2.46, 2.46]}, "by_charge": {"-1": {"nearest_atoms_Å": {"Ge": [2.78, 2.84, 3.06, 3.07, 3.17, 3.19, 3.37, 3.4, 3.4, 3.43]}, "guest_off_its_site_Å": 1.46, "largest_move_of_a_host_atom_Å": 1.29, "the_cell's_moment_μB": 0, "highest_filled_orbital": {"eV": -0.25, "percent_on_the_guest": 3}, "lowest_empty_orbital": {"eV": 0.97, "percent_on_the_guest": 3}}, "-2": {"nearest_atoms_Å": {"Ge": [2.78, 2.85, 3.03, 3.04, 3.11, 3.15]}, "guest_off_its_site_Å": 1.44, "largest_move_of_a_host_atom_Å": 1.48, "the_cell's_moment_μB": 1, "moment_on_the_guest_μB": 0.04, "highest_filled_orbital": {"eV": 0.35, "percent_on_the_guest": 3}, "lowest_empty_orbital": {"eV": 0.86, "percent_on_the_guest": 3}}, "-3": {"nearest_atoms_Å": {"Ge": [2.85, 2.85, 2.87, 2.99, 3.0, 3.25, 3.27]}, "guest_off_its_site_Å": 1.39, "largest_move_of_a_host_atom_Å": 1.68, "the_cell's_moment_μB": 0, "highest_filled_orbital": {"eV": 0.07, "percent_on_the_guest": 3}, "lowest_empty_orbital": {"eV": 1.4, "percent_on_the_guest": 0}}}}, "DD-RSH-CAM": {"moments_and_shares": "Hirshfeld's and Voronoi's, in our DFT code", "nearest_atoms_of_the_replaced_atom_Å": {"Ge": [2.45, 2.45, 2.46, 2.46]}, "by_charge": {"-1": {"nearest_atoms_Å": {"Ge": [2.79, 2.84, 3.04, 3.05, 3.16, 3.18, 3.36, 3.39, 3.39, 3.42]}, "guest_off_its_site_Å": 1.48, "largest_move_of_a_host_atom_Å": 1.3, "the_cell's_moment_μB": 0, "highest_filled_orbital": {"eV": -0.3, "percent_on_the_guest": 3}, "lowest_empty_orbital": {"eV": 0.89, "percent_on_the_guest": 3}}, "-2": {"nearest_atoms_Å": {"Ge": [2.78, 2.84, 3.01, 3.03, 3.11, 3.14]}, "guest_off_its_site_Å": 1.46, "largest_move_of_a_host_atom_Å": 1.5, "the_cell's_moment_μB": 1, "moment_on_the_guest_μB": 0.04, "highest_filled_orbital": {"eV": 0.33, "percent_on_the_guest": 3}, "lowest_empty_orbital": {"eV": 0.77, "percent_on_the_guest": 3}}, "-3": {"nearest_atoms_Å": {"Ge": [2.84, 2.85, 2.87, 2.98, 3.0, 3.23, 3.25]}, "guest_off_its_site_Å": 1.41, "largest_move_of_a_host_atom_Å": 1.7, "the_cell's_moment_μB": 0, "highest_filled_orbital": {"eV": 0.06, "percent_on_the_guest": 3}, "lowest_empty_orbital": {"eV": 1.29, "percent_on_the_guest": 0}}}}}, "structure": {"host": {"relaxed_in": "r²SCAN", "relaxed_by": "our DFT code", "origin_choice": 2, "cell": {"a": 5.676}, "sites": [["Ge", "8a", 0.125, 0.125, 0.125]], "starting_structure": "a measured one from the Crystallography Open Database"}, "defect_in_r²SCAN": {"supercell_vectors_Å": [[8.515, -8.515, 0.0], [8.515, 0.0, 8.515], [0.0, -8.515, 8.515]], "the_16_nearest_atoms_from_the_guest_by_charge_Å": {"-1": [["Ge", 1.95, -1.99, -0.1], ["Ge", -1.99, 1.95, 0.59], ["Ge", 1.32, 0.82, -2.65], ["Ge", -0.87, -1.36, -2.63], ["Ge", 0.19, 2.77, 1.54], ["Ge", -2.8, -0.23, 1.52], ["Ge", 1.62, 1.12, 2.74], ["Ge", 3.1, -0.34, 1.37], ["Ge", -1.16, -1.67, 2.74], ["Ge", 0.29, -3.14, 1.36], ["Ge", -2.54, 2.51, -1.69], ["Ge", 2.95, 2.44, -1.56], ["Ge", -2.49, -2.99, -1.57], ["Ge", 0.23, -0.27, 4.23], ["Ge", 1.66, 3.94, -0.06], ["Ge", -3.99, -1.69, -0.07]], "-2": [["Ge", 1.93, -2.0, -0.13], ["Ge", -1.95, 1.88, 0.9], ["Ge", 1.42, 0.69, -2.6], ["Ge", -0.76, -1.48, -2.56], ["Ge", 0.32, 2.61, 1.67], ["Ge", -2.67, -0.39, 1.63], ["Ge", 1.76, 0.98, 2.85], ["Ge", 3.17, -0.49, 1.42], ["Ge", -1.06, -1.83, 2.84], ["Ge", 0.41, -3.24, 1.42], ["Ge", -2.42, 2.34, -1.47], ["Ge", 3.04, 2.31, -1.48], ["Ge", 1.75, 3.8, 0.04], ["Ge", -2.39, -3.11, -1.48], ["Ge", -3.88, -1.82, 0.03], ["Ge", 0.33, -0.41, 4.32]], "-3": [["Ge", -1.97, 1.45, 1.46], ["Ge", 1.67, -2.31, 0.17], ["Ge", 1.6, 0.16, -2.38], ["Ge", -0.64, -1.99, -2.14], ["Ge", 0.37, 2.09, 2.12], ["Ge", -2.46, -0.94, 1.93], ["Ge", -2.46, 1.93, -0.96], ["Ge", 3.09, 1.78, -1.09], ["Ge", 1.78, 3.27, 0.44], ["Ge", 3.13, -1.02, 1.8], ["Ge", 1.81, 0.48, 3.28], ["Ge", -0.99, -2.39, 3.25], ["Ge", 0.47, -3.75, 1.8], ["Ge", -1.01, 3.28, -2.43], ["Ge", 0.44, 1.83, -3.8], ["Ge", -2.33, -3.65, -1.11]]}}}, "notes": {"on all the methods": ["Charges from −1 to −3 were calculated, in a supercell of 54 atoms whose images lie 12.0 Å apart. There, at one mean-value k-point, away from Γ, VASP relaxed 47 defect structures with PBEsol, and then, with r²SCAN, the best at each charge that the defect held. A relaxation stops, often at its first step in the second functional, once it is predicted to gain under 4 meV more in the first or 8 meV in the second (16 after its first step), and that gain is counted. One that runs out of steps may have up to 50 meV left. The size correction (after Kumagai and Oba) uses a static permittivity of 17.6. Across a direct gap of only 0.35 eV that permittivity may be too large, and so the correction too small. Of the structures in PBEsol, 36 began from random distortions, at charges of −1, −2 and −3. Where PBEsol left other forms near the best there, the lowest few were relaxed in r²SCAN too. Last, one in PBEsol began from the best structure of a nearby charge. That stage found no clearly lower state that is counted. Since the first supercell's size can decide between close structures, six more of them, at charges of −1, −2 and −3, were relaxed in r²SCAN in a larger one too. No clearly lower state came of that.", "No run was made at a charge of 0, so a deeper state there isn't ruled out. No run was made at a positive charge, since the search stops where PBEsol shows no level of the defect's own for more holes, so such a state isn't ruled out. That near the conduction-band bottom, and at so high a charge, (−1/−2) and (−2/−3) may not lie in the gap at all, given the error of the correction for the cell's size.", "At a charge of −1 the larger supercell changed the energy by far more than is usual, so the two cells may have relaxed to different structures, and the energies and levels there are less sure. The capture's numbers may then be far off, since its energy includes that change, and its relaxation is the first cell's.", "Only the nearest neighbours are listed, so longer bonds may be left out.", "Every value leaves out spin–orbit coupling, which in r²SCAN narrows the host's gap by 0.09 eV (26%).", "The host was relaxed with its symmetry kept. On a coarser k-mesh that both codes took, VASP's gap with the supercell's PAW files differs from our DFT code's in HSE06 by −0.033 eV (−4.3%), and in DD-RSH-CAM by −0.028 eV (−4.0%).", "DD-RSH-CAM's share of exact exchange comes from the electronic permittivity in r²SCAN, and wasn't made self-consistent. Fitted to the screening in the random-phase approximation on r²SCAN's bands, its inverse range is 1.20 Å⁻¹.", "On r²SCAN's lattice Ge's conduction-band bottom lies at Γ in r²SCAN, and in HSE06 the valleys at Γ and L are level to within 0.01 eV. A shallow donor's estimate takes the mass at Γ, which is much lighter, so it is too shallow.", "The search can still miss a lower structure. In 91 settled defects of a random sample, twelve further random starting structures at each charge that they held lowered the least energy at some Fermi level by over 0.1 eV in 11, in r²SCAN's first supercell. The median of those falls was 0.4 eV (17% of the gap), and the largest 1.9 eV. Counting unstable charges too, 27 of 424 states fell by over 0.1 eV. This record's values include no such further random structures.", "To scale any error here, 0.1 eV is 13% of this crystal's gap in HSE06. The tests and other runs of ours that the methods' notes cite mostly used earlier builds of the programs."], "on r²SCAN": ["Aligned by the mean electrostatic potential, HSE06's valence-band top lies 0.14 eV below r²SCAN's, and its conduction-band bottom 0.23 eV above r²SCAN's, whose gap is 0.39 eV with the supercell's settings. Unless it is said below, a deep level stays put while those edges move, so its depth changes by that edge's shift.", "With r²SCAN, VASP also relaxed the states that are stable or nearly so in a larger supercell, of 128 atoms whose images lie 16.1 Å apart, and corrected them likewise. That changed their energies by +0.89 eV at −1, +0.52 eV at −2 and +0.34 eV at −3. In that cell they and the perfect crystal were last relaxed with four k-points in place of one, which by itself changed their energies by up to 0.38 eV. The results include those changes, while the structures and the relaxation that follows a capture are the first cell's. Any other charge takes the change of the nearest one that was repeated. Counting from the valence-band top, the first cell alone gave (0/−1) shallow, about 0.012 eV from the valence-band top by a hydrogen-like model. A still larger cell might move (−1/−2), (−2/−3) and the formation energy by up to as much again, either way.", "The level (0/−1) is shallow: no supercell had that charge, and a hydrogen-like model with a calculated band mass of 0.27 free-electron masses binds it by roughly 0.012 eV.", "At a charge of −3, it has 7 Ge at 2.85 to 3.28 Å, where Ge had 4 Ge at 2.46 Å, and lies 1.4 Å off the site, and one Ge atom has moved 1.7 Å away from the defect's site. At a charge of −2, with one unpaired electron and 48% of the atoms' spin on four Ge, it has 6 Ge at 2.78 to 3.15 Å, where Ge had 4 Ge at 2.46 Å, and lies 1.4 Å off the site, and one Ge atom has moved 1.5 Å away from the defect's site. At a charge of −1, it has 7 Ge at 2.79 to 3.38 Å, where Ge had 4 Ge at 2.46 Å, and lies 1.5 Å off the site, and one Ge atom has moved 1.3 Å away from the defect's site.", "At a charge of −2 the defect can capture a hole from the valence-band top, which frees 0.54 eV. The atoms then move, by 3.9 amu^½ Å in mass-weighted distance, and give 0.18 eV to phonons. By the forces that set off that motion, the phonons' mean energy is 16 meV. Any error in HSE06's gap passes into these energies. In our tests of an earlier version of this method in GaN, emission peaks were 0.15 to 0.9 eV too low, or 4 to 26% of its gap. In r²SCAN a larger supercell with four k-points makes the relaxation energy 56% lower. If the defect's level is nearly degenerate, those four can hide a real Jahn–Teller distortion, and that cell's value may itself be too low. Neither cell's value is known to be right. This capture's own is the first cell's, so it and the distance, Huang–Rhys factor, barrier and emission that go with it can't be trusted. The zero-phonon line doesn't depend on it.", "The supercell's shape and volume were held, and the strain around this K reaches its images, so the formation energies may be too high or too low.", "The level (−1/−2) lies inside r²SCAN's own conduction band, and would leave the gap if it moved with that edge to HSE06's. The level (−2/−3) lies inside r²SCAN's own conduction band, and would leave the gap if it moved with that edge to HSE06's. The charge −2 is stable by only 0.10 eV, which is within this method's error, so it may not be stable at all.", "The chemical potentials rest on energies at 0 K in r²SCAN, by our DFT code, of the elements, the host and any competing phases, each relaxed within its symmetry and searched for lower magnetic states in small cells. Those phases were picked from lists of known and predicted crystals by earlier calculations and learned potentials' estimates, so one may have been missed. Unmeasured cells that seem to be only the host with a little of the guest weren't counted."], "on HSE06": ["Our DFT code then relaxed the perfect cell and three of the defect's structures in HSE06, on the same lattice. The perfect cell's atoms hardly moved. The valence-band top is the perfect cell's highest level, moved by HSE06's step from its k-point to the true top, and the gap of 0.8 eV is HSE06's by our DFT code.", "At each structure's end our DFT code searched for a lower electronic state, with the net spin free. The atoms were held in that search, so it can miss a state that is lower only once they have moved. For the states that count it found none more than 0.03 eV lower.", "With r²SCAN, VASP also relaxed the states that are stable or nearly so in a larger supercell, of 128 atoms whose images lie 16.1 Å apart, and corrected them likewise. That changed their energies by +0.89 eV at −1, +0.52 eV at −2 and +0.34 eV at −3. In that cell they and the perfect crystal were last relaxed with four k-points in place of one, which by itself changed their energies by up to 0.38 eV. HSE06 wasn't run in that cell, and its energies at those charges are given the same changes. A still larger cell might move a level by up to as much again, either way. Any other charge takes the change of the nearest one that was repeated.", "As the Fermi level rises through the gap, the defect's charge goes from 0 to −1, then −2, then −3. (0/−1) is shallow: no supercell had that charge, and a hydrogen-like model with a calculated band mass of 0.27 free-electron masses binds it by roughly 0.012 eV. (−1/−2) lies 0.54 eV above the valence-band top and 0.22 eV below the conduction-band bottom. (−2/−3) lies 0.68 eV above the valence-band top and 0.08 eV below the conduction-band bottom. No positive state was found to be stable in the gap.", "Counting from the valence-band top, the study from r²SCAN's energies, in the same gap, has (0/−1) shallow, about 0.012 eV from the valence-band top by a hydrogen-like model; (−1/−2) at 0.54 eV; (−2/−3) at 0.75 eV.", "At a charge of −3, it has 7 Ge at 2.85 to 3.27 Å, where Ge had 4 Ge at 2.46 Å, and lies 1.4 Å off the site, and one Ge atom has moved 1.7 Å away from the defect's site. At a charge of −2, with one unpaired electron and 36% of the atoms' spin on three Ge, it has 6 Ge at 2.78 to 3.15 Å, where Ge had 4 Ge at 2.46 Å, and lies 1.4 Å off the site, and one Ge atom has moved 1.5 Å away from the defect's site. At a charge of −1, it has 7 Ge at 2.78 to 3.37 Å, where Ge had 4 Ge at 2.46 Å, and lies 1.5 Å off the site, and one Ge atom has moved 1.3 Å away from the defect's site.", "The defect's own relaxation in HSE06 gained 0.01 eV at −1, 0.01 eV at −2 and 0.01 eV at −3.", "At a charge of −2 the defect can capture a hole from the valence-band top, which frees 0.54 eV. The atoms then move, by 4.0 amu^½ Å in mass-weighted distance, and give 0.19 eV to phonons. By the forces that set off that motion, the phonons' mean energy is 17 meV. Any error in HSE06's gap passes into these energies. This hybrid's light, as it's calculated here, wasn't checked against measurement. In r²SCAN a larger supercell with four k-points makes the relaxation energy 56% lower. If the defect's level is nearly degenerate, those four can hide a real Jahn–Teller distortion, and that cell's value may itself be too low. Neither cell's value is known to be right. This capture's own is the first cell's, so it and the distance, Huang–Rhys factor, barrier and emission that go with it can't be trusted. The zero-phonon line doesn't depend on it.", "A shallow level's depth isn't the hybrid's own, since the model takes the mass and permittivity that the study in r²SCAN used. The charge −2 is stable by only 0.07 eV, which is within this method's error, so it may not be stable at all."], "on DD-RSH-CAM": ["Our DFT code then relaxed the perfect cell and three of the defect's structures in DD-RSH-CAM, on the same lattice. The perfect cell's atoms hardly moved. The valence-band top is the perfect cell's highest level, moved by DD-RSH-CAM's step from its k-point to the true top, and the gap of 0.7 eV is DD-RSH-CAM's by our DFT code. DD-RSH-CAM's share of exact exchange falls from 100% at short range to 6% at long range, which is the inverse of the crystal's electronic permittivity, and is half way between at 0.4 Å.", "At each structure's end our DFT code searched for a lower electronic state, with the net spin free. The atoms were held in that search, so it can miss a state that is lower only once they have moved. For the states that count it found none more than 0.03 eV lower.", "With r²SCAN, VASP also relaxed the states that are stable or nearly so in a larger supercell, of 128 atoms whose images lie 16.1 Å apart, and corrected them likewise. That changed their energies by +0.89 eV at −1, +0.52 eV at −2 and +0.34 eV at −3. In that cell they and the perfect crystal were last relaxed with four k-points in place of one, which by itself changed their energies by up to 0.38 eV. DD-RSH-CAM wasn't run in that cell, and its energies at those charges are given the same changes. A still larger cell might move a level by up to as much again, either way. Any other charge takes the change of the nearest one that was repeated.", "As the Fermi level rises through the gap, the defect's charge goes from 0 to −1, then −2, then −3. (0/−1) is shallow: no supercell had that charge, and a hydrogen-like model with a calculated band mass of 0.27 free-electron masses binds it by roughly 0.012 eV. (−1/−2) lies 0.49 eV above the valence-band top and 0.22 eV below the conduction-band bottom. (−2/−3) lies 0.64 eV above the valence-band top and 0.07 eV below the conduction-band bottom. No positive state was found to be stable in the gap.", "Counting from the valence-band top, the study from r²SCAN's energies, in HSE06's gap of 0.8 eV, has (0/−1) shallow, about 0.012 eV from the valence-band top by a hydrogen-like model; (−1/−2) at 0.54 eV; (−2/−3) at 0.75 eV. That puts (−1/−2) 0.22 eV and (−2/−3) 0.01 eV below HSE06's conduction-band bottom.", "At a charge of −3, it has 7 Ge at 2.84 to 3.25 Å, where Ge had 4 Ge at 2.46 Å, and lies 1.4 Å off the site, and one Ge atom has moved 1.7 Å away from the defect's site. At a charge of −2, with one unpaired electron and 41% of the atoms' spin on four Ge, it has 6 Ge at 2.78 to 3.14 Å, where Ge had 4 Ge at 2.46 Å, and lies 1.5 Å off the site, and one Ge atom has moved 1.5 Å away from the defect's site. At a charge of −1, it has 9 Ge at 2.79 to 3.39 Å, where Ge had 4 Ge at 2.46 Å, and lies 1.5 Å off the site, and one Ge atom has moved 1.3 Å away from the defect's site.", "The defect's own relaxation in DD-RSH-CAM gained 0.02 eV at −1, 0.02 eV at −2 and 0.02 eV at −3.", "At a charge of −2 the defect can capture a hole from the valence-band top, which frees 0.49 eV. The atoms then move, by 4.1 amu^½ Å in mass-weighted distance, and give 0.18 eV to phonons. By the forces that set off that motion, the phonons' mean energy is 17 meV. Any error in DD-RSH-CAM's gap passes into these energies. This hybrid's light, as it's calculated here, wasn't checked against measurement. In r²SCAN a larger supercell with four k-points makes the relaxation energy 56% lower. If the defect's level is nearly degenerate, those four can hide a real Jahn–Teller distortion, and that cell's value may itself be too low. Neither cell's value is known to be right. This capture's own is the first cell's, so it and the distance, Huang–Rhys factor, barrier and emission that go with it can't be trusted. The zero-phonon line doesn't depend on it.", "A shallow level's depth isn't the hybrid's own, since the model takes the mass and permittivity that the study in r²SCAN used. The charge −2 is stable by only 0.08 eV, which is within this method's error, so it may not be stable at all."]}, "run_times": ["HSE06 single point, with a search for lower states, in our DFT code (54 atoms): 136 s on 8 vCPUs (AMD EPYC).", "HSE06 relaxation, with a search for lower states, in our DFT code (54 atoms): 59 s on 8 vCPUs (AMD EPYC).", "HSE06 band edges of the host in our DFT code (2 atoms): 6 s on 16 vCPUs (AMD EPYC).", "HSE06 relaxation, with a search for lower states, in our DFT code (54 atoms): 14 s on one H100.", "HSE06 relaxation, with a search for lower states, in our DFT code, 2 runs (54 atoms): 18 to 31 s each on one H200.", "DD-RSH-CAM single point, with a search for lower states, in our DFT code (54 atoms): 165 s on 8 vCPUs (AMD EPYC).", "DD-RSH-CAM relaxation, with a search for lower states, in our DFT code (54 atoms): 87 s on 8 vCPUs (AMD EPYC).", "DD-RSH-CAM band edges of the host in our DFT code (2 atoms): 5 s on 16 vCPUs (AMD EPYC).", "DD-RSH-CAM relaxation, with a search for lower states, in our DFT code, 2 runs (54 atoms): 28 to 30 s each on one H200.", "DD-RSH-CAM relaxation, with a search for lower states, in our DFT code (54 atoms): 25 s on one H100.", "HSE06 single point, with a search for lower states, in our DFT code (54 atoms): 12 s on one H200.", "DD-RSH-CAM single point, with a search for lower states, in our DFT code (54 atoms): 11 s on one H200.", "HSE06 single point of a reference in our DFT code, 2 runs (1 to 2 atoms): 9 to 16 s each on 8 vCPUs (AMD EPYC).", "r²SCAN single point, with a search for lower states, in our DFT code, 4 runs (54 atoms): 27 to 87 s each on 8 vCPUs (AMD EPYC, Intel Xeon).", "r²SCAN single point of a reference in our DFT code, 2 runs (1 to 2 atoms): 4 to 6 s each on 8 vCPUs (AMD EPYC).", "G₀W₀ of the host in our DFT code (2 atoms): 5 s on 16 vCPUs (AMD EPYC).", "G₀W₀ of a doped supercell in our DFT code, 2 runs (54 atoms): 80 to 82 s each on 16 vCPUs (AMD EPYC, Intel Xeon)."]}